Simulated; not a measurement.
{"formula": "Na2TlNp3Te6", "space_group": "C2/m", "property": "Bader charges", "method": {"name": "r²SCAN+rVV10, with Bader's analysis of the density", "program": "our DFT code", "known_error": "In our tests on over 100 crystals, our DFT code's and VASP's mean charges of an element differed by 0.01 e in the median, and by about 0.3 e at most, in perchlorates, where our DFT code's match a calculation with all the electrons."}, "notes": ["Sites are numbered by element in the order of the structure's list, and are given only where an element's atoms differ by 0.05 e or more.", "A Bader charge is not an oxidation state: in a salt it's usually smaller, and in an alloy it also counts how the atoms share the space.", "Our own script averages the atoms' charges, and gives any maximum of the density on a bond between two like atoms of a non-metal or metalloid to those atoms.", "The values leave out spin–orbit coupling.", "The remaining notes are on the crystal's structure and ground state.", "A partly filled 5f shell has several states in r²SCAN, and a calculation can end in one that is up to 0.1 eV per atom above the lowest, with another gap and another ranking of the magnetic orders.", "The ground state's moments on neptunium are the spins alone, without the orbital moments that spin–orbit coupling brings. The real moments on neptunium, and their order, may be quite different, or they may vanish.", "The ground state's band edges weren't searched for again with spin–orbit coupling, so its gap with that may be too wide. The ground state's two gaps alone don't show whether spin–orbit coupling has inverted the bands.", "With moments on an open 5f shell, the gap in r²SCAN+rVV10 was typically one to two thirds of HSE06's in our tests, both without spin–orbit coupling, which may narrow them.", "With spin–orbit coupling a gap in r²SCAN+rVV10 is usually too narrow, unless the bands are inverted, so it needn't be nearer the real one than the gap without.", "r²SCAN+rVV10 can choose the wrong magnetic order, or give one to a crystal that really has none."], "structure": {"cell": {"a": 20.158, "b": 4.531, "c": 9.272, "beta": 105.31}, "sites": [["Na", "4i", 0.3322, 0, 0.6663], ["Tl", "2a", 0, 0, 0], ["Np", "2c", 0, 0, 0.5], ["Np", "4i", 0.3339, 0, 0.1692], ["Te", "4i", 0.1638, 0, 0.5895], ["Te", "4i", 0.1718, 0, 0.075], ["Te", "4i", 0.4966, 0, 0.264]], "relaxed_in": "r²SCAN+rVV10", "starting_structure": "a calculated one from the Alexandria database"}, "values": {"mean_charges_e": {"Na": 0.86, "Tl": 0.44, "Np": 1.66, "Te": -1.19}, "charges_of_unlike_sites_e": {"Te1": -1.28, "Te2": -1.19, "Te3": -1.11}, "mean_basin_volumes_Å3": {"Na": 10.8, "Tl": 30.3, "Np": 24.0, "Te": 47.4}}, "ground_state": {"method": "r²SCAN+rVV10", "program": "our DFT code", "energy_above_hull_meV_per_atom": 8, "magnetic_order": "antiferromagnetic"}, "run_times": {"this_property": ["Our DFT code, r²SCAN+rVV10 single point with Bader charges (24 atoms, 48 k-points, spin-polarised): 3.9 min on 16 vCPUs (Intel Xeon)."]}}